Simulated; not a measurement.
{"formula": "Zn4B6O12S", "space_group": "I-43m", "property": "Seebeck coefficient against doping and temperature", "of": {"carriers": "holes"}, "method": {"name": "Boltzmann equation at a constant relaxation time, on r²SCAN's bands with spin–orbit coupling", "program": "The DFT code and BoltzTraP2 26.3.1"}, "notes": ["BoltzTraP2 interpolated the bands from 52 k-points that symmetry leaves distinct, and misses further points near the edges by about 2 meV.", "Each mass is that of one parabolic band with as many holes and the same conductivity or Seebeck coefficient.", "While one sign of carrier conducts, the coefficient depends on how the relaxation time changes with energy, and not on its length. The second set of values has scattering in proportion to the density of states, which in doped crystals missed measurements by more, nearly always falling short, and sometimes had the wrong sign.", "Doping only moves the Fermi level in the static crystal's bands, which is crude at 10²¹ per cm³. Phonon drag and polarons are left out, and whether the crystal can be so doped or so heated isn't calculated.", "The remaining notes are on the crystal's structure and ground state.", "The gap in r²SCAN is typically 20 to 30% too narrow, by our tests."], "caution": "Some of these results are doubtful; see the notes after them.", "values": {"net_doping_per_cm3": [1e+18, 1e+19, 1e+20, 1e+21], "seebeck_coefficient_microvolt_per_K": {"300 K": [837, 639, 441, 243], "600 K": [898, 700, 501, 303], "900 K": [934, 736, 538, 340]}, "seebeck_coefficient_with_scattering_by_density_of_states_microvolt_per_K": {"300 K": [794, 596, 399, 210], "600 K": [898, 700, 502, 308], "900 K": [959, 761, 563, 366]}, "conductivity_over_relaxation_time_1e18_per_ohm_m_s": {"300 K": [0.0041, 0.041, 0.41, 3.9], "600 K": [0.0028, 0.028, 0.28, 2.7], "900 K": [0.0023, 0.023, 0.23, 2.3]}, "fermi_level_below_the_valence_band_top_eV": {"300 K": [-0.19, -0.14, -0.08, -0.01], "600 K": [-0.44, -0.33, -0.21, -0.08], "900 K": [-0.71, -0.53, -0.35, -0.17]}, "conductivity_mass_in_electron_masses": {"300 K": [6.8, 6.8, 6.9, 7.2], "600 K": [10, 10, 10, 10], "900 K": [12, 12, 12, 12]}, "seebeck_mass_in_electron_masses": {"300 K": [14, 14, 14, 14], "600 K": [11, 11, 11, 11], "900 K": [10, 10, 10, 10]}, "highest_power_factor_over_relaxation_time_1e10_W_per_m_K2_s": {"300 K": 23, "600 K": 25, "900 K": 26}, "doping_at_that_power_factor_per_cm3": {"300 K": 1e+21, "600 K": 1e+21, "900 K": 1e+21}, "seebeck_coefficient_at_that_power_factor_microvolt_per_K": {"300 K": 243, "600 K": 303, "900 K": 340}, "gap_of_these_bands_eV": 5.36}, "structure": {"cell": {"a": 7.622}, "sites": [["Zn", "8c", 0.1711, 0.1711, 0.1711], ["B", "12d", 0.25, 0.5, 0], ["O", "24g", 0.1429, 0.1429, 0.425], ["S", "2a", 0, 0, 0]], "relaxed_in": "r²SCAN", "starting_structure": "a measured one from the Crystallography Open Database"}, "ground_state": {"method": "r²SCAN", "program": "dft", "energy_above_hull_meV_per_atom": 0, "magnetic_order": "none"}, "notes_on_the_results": {"notes": ["The holes are so heavy that they may hop rather than move in bands, which the calculation assumes.", "The bands have a gap of 5.36 eV, against a gap of 5.37 eV without spin–orbit coupling.", "Within 0.3 eV of their top, the valence bands have maxima at Γ (one valley, shared by 3 bands), at P (2 valleys, 0.05 eV lower), at P (2 valleys, with one spin, 0.10 eV lower), at P (2 valleys, 0.12 eV lower) and further off at other points. Valleys with a barrier of under 15 meV between them count as one. Where the coupling parts the spins, a valley that is named for a point may lie beside it.", "The highest power factor is sought among the dopings of 10¹⁷ to 10²¹ per cm³ that give the coefficient the carriers' own sign, and leave the Fermi level within 0.5 eV of the gap. At 300, 600 and 900 K it is still rising at one of those limits."], "on_the_method": {"known_error": "In our only tests with gaps over 1 eV in r²SCAN, on three oxides and TiCoSb, whose gaps reach 2.2 eV, it fell short of all 14 measured coefficients, typically by a third."}}, "run_times": {"this_property": ["r²SCAN+SOC single point with band energies, 3 runs (23 atoms, 4×4×4 k-mesh): from 16 s (bands at 11 k-points) to 51 s (bands at 53 k-points) on 16 vCPUs (AMD EPYC), summing to 89 s.", "BoltzTraP2, band interpolation and Boltzmann transport (23 atoms, 26 bands, 52 irreducible k-points): 10 s on 4 vCPUs (AMD EPYC).", "BoltzTraP2, band interpolation and search for valleys (23 atoms, 26 bands, 52 irreducible k-points): 3 s on 4 vCPUs (AMD EPYC).", "Together these used 25 vCPU-minutes."]}}